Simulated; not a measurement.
{"formula": "La8Ru2Zn", "space_group": "C2/m", "property": "relaxed structure and formation energy", "method": {"name": "r²SCAN", "program": "dft", "known_error": "On alloys and other crystals with few anions or none in our tests, it missed measured formation enthalpies by 0.05 eV per atom and volumes by 1.5% on average. Its competing phases and elements may have used any of our builds. Put on one zero, their energies agreed within 0.13 meV per atom in nine of ten, but about one magnetic run in fifty ended in another state."}, "notes": ["A learned potential took the relaxation's first steps, and DFT finished it. No distortion of lower symmetry was looked for, except any that an order of spins or orbitals brings, so the crystal may be unstable against one.", "The hull is built from a list of measured and predicted phases of these elements, in the same method. Most of those were relaxed by a learned potential and then loosely by DFT, which in a few left the potential's cell as it was.", "In our tests the cohesive energies of 22 transition metals missed by 0.4 eV per atom on average, and a compound carries its elements' errors in proportion.", "The states at the Fermi level are averaged over about 0.1 eV.", "A label such as La1 counts that element's sites, in the structure's order.", "The formation energy is relative to double hcp La, hcp Ru and hcp Zn.", "Our list of phases has no other structure of this formula, so none was compared."], "caution": "Some of these results are doubtful; see the notes after them.", "structure": {"cell": {"a": 12.793, "b": 8.731, "c": 7.009, "beta": 109.47}, "sites": [["La", "4i", 0.1187, 0, 0.7035], ["La", "4i", 0.3299, 0, 0.197], ["La", "8j", 0.1184, 0.2982, 0.2826], ["Ru", "4i", 0.1678, 0, 0.3432], ["Zn", "2a", 0, 0, 0]], "relaxed_in": "r²SCAN", "before_relaxation": {"source": "a calculated one from the Alexandria database", "space_group": "C2/m", "cell": {"a": 12.873, "b": 8.744, "c": 6.957, "beta": 110.3}, "sites": [["La", "4i", 0.1195, 0, 0.7058], ["La", "4i", 0.3365, 0, 0.2058], ["La", "8j", 0.12, 0.2994, 0.2813], ["Ru", "4i", 0.1717, 0, 0.3493], ["Zn", "2a", 0, 0, 0]]}}, "values": {"formation_energy_eV_per_atom": -0.179, "energy_above_hull_meV_per_atom": 92, "cohesive_energy_eV_per_atom": 4.32, "band_gap_eV": 0.0, "states_at_fermi_level_per_eV_per_atom": 0.97, "unenhanced_sommerfeld_coefficient_mJ_per_K2_per_mol_of_atoms": 2.3, "density_g_per_cm3": 6.2, "volume_Å3_per_atom": 33.55, "magnetic_order": "ferromagnetic", "kind_of_order_is_decided_in_this_method": false, "net_moment_μB_per_formula_unit": 1.61, "dimensions_of_bonding": 3, "is_polar": false, "nearest_neighbours_Å": {"La–Ru": 2.6, "Ru–Zn": 2.64}, "neighbours": {"La1": "2 Ru at 2.80 and 3.57 Å, 1 Zn at 2.95 Å and 8 La at 3.40 to 4.02 Å", "La2": "1 Ru at 2.60 Å, 9 La at 3.61 to 4.04 Å and 1 Zn at 3.98 Å", "La3": "2 Ru at 2.68 and 3.56 Å, 1 Zn at 3.32 Å and 10 La at 3.52 to 4.11 Å", "Ru": "7 La (4 at 2.60 to 2.80 and 3 at 3.56 to 3.57 Å) and 1 Zn at 2.64 Å", "Zn": "2 Ru at 2.64 Å (180° apart) and 6 La (2 at 2.95 and 4 at 3.32 Å)"}, "lowest_mixture_of_other_formulas": [{"formula": "La4Ru", "space_group": "I4_1/amd", "share_of_atoms": 0.824, "formation_energy_eV_per_atom": -0.244, "structure_is_from": "Alexandria"}, {"formula": "LaZn2", "space_group": "Imma", "share_of_atoms": 0.119, "formation_energy_eV_per_atom": -0.4, "structure_is_from": "the Materials Project"}, {"formula": "La5Ru3Zn2", "space_group": "I2_13", "share_of_atoms": 0.057, "formation_energy_eV_per_atom": -0.392, "structure_is_by_analogy": true}], "energy_above_that_mixture_meV_per_atom": 92}, "notes_on_the_results": {"notes": ["The magnetic order is undecided, since the lowest states are too close to rank with confidence. DFT often gives a metal weak moments that the real one lacks, so this one's may not be real."]}, "run_times": {"relaxation_and_ground_state": ["The learned potential PET-MAD, first guess at the structure, which DFT may not use (11 atoms): 12 s on 4 vCPUs (AMD EPYC).", "r²SCAN single point, 2 runs (11 atoms): 27 s (105 k-points, light settings) and 51 s (30 k-points, spin-polarised) on 4 vCPUs (Intel Xeon).", "r²SCAN single point, 12 runs (11 atoms): from 11 s (252 k-points) to 2.3 min (252 k-points, spin-polarised) on 16 vCPUs, summing to 13 min.", "r²SCAN relaxation, 2 runs (11 atoms): 61 s (252 k-points, 5 steps) and 74 s (126 k-points, spin-polarised, 7 steps) on 16 vCPUs.", "r²SCAN single point with band energies (11 atoms, 252 k-points, bands at 186 k-points, spin-polarised): 1.7 min on 16 vCPUs (AMD EPYC).", "Together these used 4.6 vCPU-hours."]}}